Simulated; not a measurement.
{"formula": "SiO2", "space_group": "C2/c", "property": "relaxed structure and formation energy", "method": {"name": "r²SCAN", "program": "dft", "known_error": "On oxides and halides in our tests, it missed measured formation enthalpies by 0.07 eV per atom and volumes by 1% on average. Its competing phases and elements may have used any of our builds. Put on one zero, their energies agreed within 0.13 meV per atom in nine of ten, but about one magnetic run in fifty ended in another state."}, "notes": ["The hull is built from a list of measured and predicted phases of these elements, in the same method. Most of those were relaxed by a learned potential and then loosely by DFT, which in a few left the potential's cell as it was.", "A label such as Si1 counts that element's sites, in the structure's order.", "The formation energy is relative to diamond Si and O₂ molecules.", "A real form can lie above another if it is made at high pressure or temperature. DFT can also misrank two forms, as r²SCAN puts rutile above anatase, and hcp Co above bcc.", "The gap in r²SCAN is typically 20 to 30% too narrow, by our tests."], "values": {"formation_energy_eV_per_atom": -3.01, "energy_above_hull_meV_per_atom": 12, "cohesive_energy_eV_per_atom": 6.46, "band_gap_eV": 6.4, "gap_is_direct": false, "least_direct_gap_eV": 6.6, "density_g_per_cm3": 2.1, "volume_Å3_per_atom": 15.87, "magnetic_order": "none", "dimensions_of_bonding": 3, "is_polar": false, "nearest_neighbours_Å": {"Si–O": 1.6}, "neighbours": {"Si1, Si2 and Si3": "4 O at 1.60 to 1.62 Å [SiO₄ tetrahedron]", "O1 and O5": "2 Si at 1.60 to 1.61 Å (155 to 180° apart)", "O2, O3, O4, O6 and O7": "2 Si at 1.61 to 1.62 Å (136 to 155° apart)"}, "shortest_distances_of_other_pairs_Å": {"Si–Si": 3.0}, "lowest_mixture_of_other_formulas": [{"formula": "Si6O13", "space_group": "C2/m", "share_of_atoms": 0.745, "formation_energy_eV_per_atom": -2.693, "structure_is_from": "the Materials Project"}, {"formula": "Si5O8", "space_group": "P1", "share_of_atoms": 0.255, "formation_energy_eV_per_atom": -2.453, "structure_is_from": "the Materials Project"}], "energy_above_that_mixture_meV_per_atom": -378}, "measured": ["The calculation began from the structure of COD 1536928 (Angew. Chem. Int. ed. 43, 4933, 2004).", "Measured on SiO2 (quartz, P3121): band gap 9.0 eV (approximate).", "Measured on SiO2 (phase not stated): band gap 9.0 eV (indirect).", "Measured on SiO2 (α-quartz, P3121): band gap 8.9 eV.", "Measured on SiO2 (α-quartz, P3121): cohesive energy 6.41 eV per atom.", "Measured on SiO2 (phase not stated): cohesive energy 445.8 kcal/mol, or 6.444 eV per atom (crystalline).", "Measured on SiO2 (phase not stated): cohesive energy 1864.9 kJ/mol (standard enthalpy of atomization).", "Measured on SiO2 (amorphous, fused quartz fiber): density 2.2 g/cm³.", "Measured on SiO2 (phase not stated): density 2.66 g/cm³ (298 K).", "Measured on SiO2 (moganite (lutecite), monoclinic, C2/c): density 2.617 g/cm³ (calculated from X-ray cell).", "Measured on SiO2 (chalcedony, P3121): formation enthalpy -909.1 kJ/mol (298 K, derived from solubility measurements).", "Measured on SiO2 (phase not stated): formation enthalpy -910.9 kJ/mol, or -3.147 eV/atom (298 K).", "Measured on SiO2 (alpha quartz, P3121): formation enthalpy -3.146 eV/atom (single crystal, 298.15 K).", "Measured on SiO2 (P42/mnm): optical gap 8.75 eV (single crystal, 290 K, optical absorption threshold).", "Measured on SiO2 (P3221): volume 12.56 Å³/atom (298 K, diffraction).", "Measured on SiO2 (P3221): volume 12.56 Å³/atom (diffraction)."], "structure": {"cell": {"a": 13.871, "b": 4.958, "c": 17.311, "beta": 106.3}, "sites": [["Si", "8f", 0.0203, 0.086, 0.0922], ["Si", "8f", 0.0572, 0.4323, 0.8391], ["Si", "8f", 0.2407, 0.2089, 0.1956], ["O", "4a", 0, 0, 0], ["O", "4e", 0, 0.4567, 0.25], ["O", "8f", 0.0005, 0.1658, 0.6446], ["O", "8f", 0.0537, 0.3337, 0.4031], ["O", "8f", 0.1351, 0.1811, 0.1277], ["O", "8f", 0.1724, 0.3631, 0.846], ["O", "8f", 0.2456, 0.0155, 0.2717]], "relaxed_in": "r²SCAN", "before_relaxation": {"source": "a measured one from the Crystallography Open Database", "space_group": "P2_1/c", "cell": {"a": 13.848, "b": 4.988, "c": 17.257, "beta": 106.09}, "sites": [["Si", "4e", 0.0099, 0.048, 0.3027], ["Si", "4e", 0.1962, 0.7344, 0.1714], ["Si", "4e", 0.2312, 0.2035, 0.4079], ["Si", "4e", 0.2677, 0.2245, 0.0932], ["Si", "4e", 0.3094, 0.729, 0.3501], ["Si", "4e", 0.4891, 0.1423, 0.1907], ["O", "4e", 0.0048, 0.7364, 0.278], ["O", "4e", 0.0764, 0.6404, 0.1538], ["O", "4e", 0.1155, 0.1453, 0.3598], ["O", "4e", 0.2016, 0.5176, 0.6148], ["O", "4e", 0.2402, 0.2259, 0.9987], ["O", "4e", 0.2473, 0.0105, 0.6361], ["O", "4e", 0.2496, 0.685, 0.7608], ["O", "4e", 0.2711, 0.0669, 0.8639], ["O", "4e", 0.2925, 0.5754, 0.9167], ["O", "4e", 0.3825, 0.1247, 0.1263], ["O", "4e", 0.4312, 0.7092, 0.3612], ["O", "4e", 0.4824, 0.115, 0.7519]]}}, "notes_on_the_results": {"notes": ["DFT reaches this structure both by itself and after a learned potential has taken the relaxation's first steps. No distortion of lower symmetry was looked for, except any that an order of spins or orbitals brings, so the crystal may be unstable against one.", "The crystal's relaxation began in space group P2_1/c with 72 atoms in the primitive cell, and ended within 0.03 Å of the higher symmetry of space group C2/c.", "Through its 4 O, each Si shares corners with 4 Si (Si–O–Si 136 to 180°).", "The crystal lies 12 meV per atom above another structure of this formula, a measured one (COD 9005017) in space group P3_221. That structure has a formation energy of −3.021 eV per atom and 12.6 Å³ per atom, and is listed with 9 atoms in its primitive cell. On its own mesh of k-points, that structure's gap is 6.6 eV in r²SCAN.", "No moments survive from a start with parallel spins.", "The band gap is indirect, from the zone-boundary point k = (1, 0, 0) to Γ. The least direct gap lies at Γ. Here k is in the reciprocal axes of the conventional cell."]}, "run_times": {"relaxation_and_ground_state": ["The learned potential PET-MAD, first guess at the structure, which DFT may not use (72 atoms): 25 s on 4 vCPUs (Intel Xeon).", "r²SCAN single point, 4 runs: from 10 s (36 atoms, 80 k-points) to 26 s (72 atoms, 15 k-points, spin-polarised) on 16 vCPUs, summing to 61 s.", "r²SCAN relaxation, 7 runs: from 5 s (36 atoms, 25 k-points, 2 steps) to 78 s (72 atoms, 15 k-points, 15 steps) on 16 vCPUs, summing to 4.1 min.", "r²SCAN single point with band energies, 2 runs (36 atoms, 25 k-points): 13 s (bands at 52 k-points) and 20 s (bands at 21 k-points) on 16 vCPUs (Intel Xeon).", "Together these used 92 vCPU-minutes."]}}